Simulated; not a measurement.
{"formula": "K2Mn(SO4)F3", "space_group": "Pbcn", "property": "orbital make-up of the electronic states", "method": {"name": "r²SCAN+U (U = 1.7 eV on Mn), with Löwdin's projections of the states", "program": "our DFT code", "known_error": "In our tests on eleven compounds of Cr to Ni, VASP's U, which acts on other orbitals than our DFT code's, gave the d states 1 to 9 points more of the valence edge, in one made the lowest empty state another band's, and moved the d states' centre up by up to 0.4 eV and the anion's p down by up to 0.6 in the five where those were compared, while another choice of orbitals often changes a share by 10 to 60% of itself."}, "notes": ["Our DFT code projects the states on free atoms' orbitals, made orthogonal by Löwdin's method, and our own script averages over energy, so counts and shares are approximate.", "A shell's centre is the mean energy of the middle 80% of its filled states, over all its element's atoms, and its marks are the means around their 10% and 90% points. Its count includes its share of the bonds, so a formally empty shell has one too.", "What a shell has below the lowest energy that is counted, as in the 2s bands of N, O and F, is left out, so its count can be short.", "Energies are from the valence-band top, and states are counted down to −12 eV, or −17 for K 3p. A shell may have gaps between its marks, so its centre is a mean and needn't be a level. Weight in a distant band can pull a mark far out, and the centre too.", "The U lowers the filled states of the shell that it acts on and raises the empty ones, so these figures depend on its size.", "The shares of the highest filled and the lowest empty state are means over any states that are degenerate with them. Those within 0.3 eV can differ, since a flatter band nearby can outweigh that state.", "The rest of the states lies in shells that aren't named, such as most elements' outer s, or in no orbital, as between the atoms. Most metals' empty p shells aren't projected on, so their neighbours' counts and shares take in part of that weight.", "The remaining notes are on the crystal's structure and ground state.", "In our tests on oxides, the gap in r²SCAN with a U missed measured ones by 0.5 eV on average, and was about as often too wide as too narrow.", "r²SCAN+U can choose the wrong magnetic order, or give one to a crystal that really has none."], "caution": "The crystal's structure or ground state is in some doubt; see the notes after the results.", "structure": {"cell": {"a": 10.744, "b": 8.431, "c": 7.282}, "sites": [["K", "8d", 0.1905, 0.3261, 0.1924], ["Mn", "4a", 0, 0, 0], ["S", "4c", 0, 0.6898, 0.25], ["O", "8d", 0.0617, 0.2046, 0.6095], ["O", "8d", 0.0976, 0.4044, 0.8363], ["F", "4c", 0, 0.1159, 0.25], ["F", "8d", 0.1625, 0.058, 0.9734]], "relaxed_in": "r²SCAN+U (U = 1.7 eV on Mn)", "starting_structure": "a measured one from the Crystallography Open Database"}, "values": {"filled_shells": {"K 3p": {"electrons_per_atom": 6.0, "centre_eV": -11.44, "lower_mark_eV": -11.5, "upper_mark_eV": -11.4}, "Mn 3d": {"electrons_per_atom": 4.8, "centre_eV": -3.6, "lower_mark_eV": -5.6, "upper_mark_eV": -0.8}, "S 3p": {"electrons_per_atom": 1.2, "centre_eV": -6.59, "lower_mark_eV": -7.7, "upper_mark_eV": -4.1}, "O 2p": {"electrons_per_atom": 4.9, "centre_eV": -3.37, "lower_mark_eV": -7.4, "upper_mark_eV": -1.0}, "F 2p": {"electrons_per_atom": 5.7, "centre_eV": -3.63, "lower_mark_eV": -5.3, "upper_mark_eV": -2.3}}, "shares_within_0.3_eV_of_the_valence_band_top_percent": {"Mn 3d": 45, "O 2p": 29, "F 2p": 23, "the rest": 3}, "shares_within_0.3_eV_of_the_conduction_band_bottom_percent": {"Mn 3d": 61, "F 2p": 22, "O 2p": 11, "the rest": 5}, "shares_of_the_highest_filled_state_percent": {"Mn 3d": 43, "O 2p": 30, "F 2p": 24, "the rest": 3}, "shares_of_the_lowest_empty_state_percent": {"Mn 3d": 61, "F 2p": 22, "O 2p": 10, "the rest": 6}}, "ground_state": {"method": "r²SCAN+U", "program": "our DFT code", "energy_above_hull_meV_per_atom": 0, "magnetic_order": "antiferromagnetic"}, "notes_on_the_results": {"notes": ["The highest energy at which K 3p holds most of the states is −11.34 eV, and the next band begins 1.60 eV above that.", "The remaining notes are on the crystal's structure and ground state.", "The electrons with a U may settle in several states, and this is the lowest that a search found in this cell."]}, "run_times": {"this_property": ["Our DFT code, r²SCAN+U single point with density of states (44 atoms, 36 k-points, 336-point k-mesh for the density of states, spin-polarised): 5.1 min on 16 vCPUs (AMD EPYC)."]}}